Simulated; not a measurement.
{"molecule": "HfHF3", "what": "How trifluorohydridohafnium ionises, takes up an electron and breaks into ions, in the gas", "formula": "HF3Hf", "about": "Each species is calculated as one molecule in vacuum, in its lowest form found. Molecules are chosen to fill series, and some have never been made.", "series": ["The ions of MHF3, in the gas", "The ions of HfF3X, in the gas", "The ions of HfHX3, in the gas", "The ions of HfH₄₋ₙFₙ, in the gas", "The ions of HfHFₙ, in the gas", "Ions by the loss of H from MHF3, in the gas", "Ions by the loss of X from HfF3X, in the gas", "Ions by the loss of H from HfHX3, in the gas", "Ions by the loss of H from HfH₄₋ₙFₙ, in the gas", "Ions by the loss of H from HfHFₙ, in the gas", "Ions by the loss of F from MHF3, in the gas", "Ions by the loss of F from HfF3X, in the gas", "Ions by the loss of X from HfHX3, in the gas", "Ions by the loss of F from HfH₄₋ₙFₙ, in the gas", "Ions by the loss of F from HfHFₙ, in the gas"], "method": {"program": "PySCF 2.15.1, with density fitting. Our own code converges most of its orbitals, by direct minimisation, moves the atoms, and does some of its sums in a faster order.", "structures": "Relaxed in ωB97X-D3(BJ) and def2-TZVP (def2-SVP on C and H past 12 atoms), with core potentials beyond Kr, and with diffuse s and p functions for an anion. Differences of its forces gave the harmonic vibrations. Hirshfeld's charges and spins rest on spherical, spin-restricted Hartree–Fock atoms in their ground configurations, with fractional fillings.", "search": "A neutral's shapes, conformers and spins were searched with the learned potential OrbMol-v2, and then with DFT. Each ion was relaxed in its likely spins, first in def2-SVP, from the neutral's structure, from forms that the potential proposed and, with up to 8 atoms, from stretched and bent ones. It's the lowest form that any start reached, even if its bonds changed. Other isomers weren't searched for, and may lie lower.", "energies": "Differences of single points on those structures, with all electrons and scalar relativity (X2C), in x2c-TZVPPall with diffuse s, p and d functions (on H, x2c-TZVPall with a diffuse s). Each electronic state is the lowest found in ωB97X-D3(BJ), and the other methods start from it. Open shells are unrestricted, and so is a singlet where that was found to lower it. The main method is ωB97M-V, whose VV10 term is added after convergence, and B2GP-PLYP is a double hybrid. Each species has the spin that is lowest in ωB97M-V, unless all three other functionals put another lower. PBE0, and r²SCAN more so, tend to spread a hole or an extra electron too widely, which makes such ions too stable. An anion counts only if it holds its electron, in ωB97M-V and at its own structure, since the energy of one that doesn't depends on the basis.", "CCSD(T)": "On BHandHLYP's determinant of the same state, in x2c-QZVPPall with diffuse s to f functions (on H, x2c-TZVPPall with diffuse s and p). The empty orbitals are cut to the natural ones with fillings over about 10⁻⁴, and MP2 adds the rest. The valence is correlated, with the outer core of groups 1 to 12 and the filled d shell of groups 13 and 14. It isn't extrapolated to a complete basis.", "shared_terms": "Every method's value includes the same spin–orbit shift, from two-component X2C with Boettger's screening, in a split-valence basis, with 30% exact and 70% non-collinear Slater exchange, whose spin part is scaled where a transition metal's spin would otherwise change. In tests that scaling itself lowered a state by up to 0.14 eV (2% of an ionisation energy), and which states had it isn't recorded. The shift can also miss much of a degenerate level's lowering, which matters most in small radicals of heavy metals. Adiabatic values and thresholds are for 0 K, with the same unscaled zero-point energies. Vertical ones have none. An affinity is positive where the anion lies below the neutral.", "neutrals_whose_search_was_refined_in_PBE0-D3(BJ)_in_dft": ["HfF3"]}, "checks_against_measurements": ["On 24 measured vertical ionisation energies of transition metals' compounds (d⁰ and d¹⁰ halides and oxides, metallocenes and two carbonyls), ωB97M-V is off by a mean of 0.22 eV (2.3%), which passes the limit of 5% that was set beforehand, as do its trends. It had no case like this one, so this counts as unchecked.", "On 23 measured adiabatic ionisation energies of transition metals' compounds (small oxides, carbonyls, Cp compounds and three monofluorides), ωB97M-V is off by a mean of 0.22 eV (2.9%), which passes the limit of 5% that was set beforehand, as do its trends. It had no case like this one, so this counts as unchecked.", "On 36 measured adiabatic electron affinities of transition metals' compounds (mostly oxides and carbonyls, with only two halides), ωB97M-V is off by a mean of 0.20 eV (9.8%), which passes the limit of 12% that was set beforehand, as do its trends. It had no case like this one, so this counts as unchecked.", "On 14 measured vertical detachment energies (two thirds of them of metal halides' closed-shell anions), ωB97M-V is off by a mean of 0.13 eV (2.7%), but that is too few to judge. It gave no value for 1 more. Its mean signed error is -2.0%, and its largest is 0.22 eV. Its differences between related molecules are 17% off, and 5 of the 5 that are clearly not zero have the right sign. The other methods' mean errors are PBE0-D3(BJ) 11.1% on 14, r²SCAN-D4 15.0% on 14, B2GP-PLYP-D3(BJ) 5.4% on 14, CCSD(T) 1.2% on 14.", "On 16 measured thresholds of dissociative ionisation (of halomethanes, three hydrides and three carbonyls), ωB97M-V is off by a mean of 0.25 eV (2.1%), which passes the limit of 3% that was set beforehand, as do its trends. It had no case like this one, so this counts as unchecked.", "Vertical affinities and the other thresholds have no check of their own."], "check_of_the_search": "120 of these molecules, of up to 25 atoms, were drawn at random and calculated again from other starts, with twice the search. Of 63 main-group ones, 59 kept their ionisation energies and adiabatic affinity within 0.05 eV (about 0.5% of an ionisation energy), and in 1 a value changed by over 0.2 eV or only one search found the ion. Of 57 with a transition metal, 54 kept their ionisation energies and adiabatic affinity within 0.05 eV (about 0.5% of an ionisation energy), and in none a value changed by over 0.2 eV or only one search found the ion.", "check_in_a_second_code": "Psi4 1.11 repeated ωB97M-V's single points for 56 small molecules drawn at random, from its own first guess and with no search for the electronic state. Of 99 adiabatic ionisation energies and affinities, 88 agree within 0.02 eV (about 0.2% of an ionisation energy, or 1% of an affinity), and 9 differ by over 0.1 eV. In 8 of those Psi4's total energies are the higher, as they would be if it stopped in a higher state. The median difference is 0.3 meV. ", "ionisation": {"vertical_ionisation_energy": {"eV": {"ωB97M-V": 12.16, "PBE0-D3(BJ)": 11.89, "r²SCAN-D4": 11.8, "B2GP-PLYP-D3(BJ)": 11.92, "CCSD(T)": 11.99}, "agreement": "They agree on its sign, and span 0.36 eV (3% of ωB97M-V's).", "of_which_eV": {"spin–orbit": 0.0}}, "adiabatic_ionisation_energy": {"eV": {"ωB97M-V": 11.15, "PBE0-D3(BJ)": 10.93, "r²SCAN-D4": 10.92, "B2GP-PLYP-D3(BJ)": 11.0, "CCSD(T)": 11.09}, "agreement": "They agree on its sign, and span 0.23 eV (2% of ωB97M-V's).", "of_which_eV": {"zero-point": -0.11, "spin–orbit": -0.01}}, "the_ion's_relaxation_from_the_neutral's_structure_in_ωB97M-V_eV": -0.89, "the_orbital_that_is_emptied_in_ωB97M-V": {"percent_on": {"H 1s": 64, "Hf 5d": 17, "Hf 6s": 12, "beyond the free atoms' filled and partly filled shells": 4}, "rms_radius_Å": 1.2, "without_that_electron_it_is_a": "doublet"}}, "attachment": {"adiabatic_electron_affinity": {"eV": {"ωB97M-V": 0.21, "PBE0-D3(BJ)": 0.26, "r²SCAN-D4": 0.28, "B2GP-PLYP-D3(BJ)": 0.21, "CCSD(T)": 0.23}, "agreement": "They agree on its sign, and span 0.07 eV (33% of ωB97M-V's).", "of_which_eV": {"zero-point": 0.05, "spin–orbit": -0.04}}, "anion's_vertical_detachment_energy": {"eV": {"ωB97M-V": 1.59, "PBE0-D3(BJ)": 1.68, "r²SCAN-D4": 1.71, "B2GP-PLYP-D3(BJ)": 1.59, "CCSD(T)": 1.57}, "agreement": "They agree on its sign, and span 0.14 eV (9% of ωB97M-V's).", "of_which_eV": {"spin–orbit": 0.01}}, "the_extra_electron's_orbital_in_the_relaxed_anion_in_ωB97M-V": {"percent_on": {"Hf 5d": 54, "Hf 6s": 29, "H 1s": 4, "beyond the free atoms' filled and partly filled shells": 10}, "rms_radius_Å": 1.9, "without_that_electron_it_is_a": "singlet"}, "notes": ["At the neutral's structure, HfHF3⁻ isn't bound in these calculations, so no vertical affinity is given."]}, "breaking": {"a_threshold_is": "The least energy that an electron has to bring, for two parts at rest in their lowest forms. An ion can appear later than that, since no barrier or rate of breaking is calculated, and attachment happens only at the molecule's resonances, which aren't calculated either. A negative threshold means that the step gives out energy. To break a bond into neutrals or an ion pair, an electron usually has to excite the molecule first, which can take several eV more than the energy given. Only the breaks that are listed were calculated, and another, such as one within a ligand or the loss of H2 or HX, may need less.", "breaks": [{"parts": [{"species": "HfF3", "name": "hafnium trifluoride", "spins": {"HfF3": "doublet", "HfF3⁺": "singlet", "HfF3⁻": "singlet"}, "in_ωB97M-V_eV": {"adiabatic ionisation energy": 7.99, "adiabatic electron affinity": 1.24}}, {"species": "H", "name": "hydrogen atom", "spins": {"H": "doublet", "H⁺": "singlet", "H⁻": "singlet"}, "in_ωB97M-V_eV": {"adiabatic ionisation energy": 13.45, "adiabatic electron affinity": 0.76}}], "thresholds": [{"bond dissociation energy at 0 K": "HfHF3 → HfF3 + H", "eV": {"ωB97M-V": 3.45, "PBE0-D3(BJ)": 3.26, "r²SCAN-D4": 3.29, "B2GP-PLYP-D3(BJ)": 3.32, "CCSD(T)": 3.4}, "agreement": "They agree on its sign, and span 0.19 eV (6% of ωB97M-V's).", "of_which_eV": {"zero-point": -0.19, "spin–orbit": 0.03}}, {"dissociative ionisation": "e⁻ + HfHF3 → HfF3⁺ + H + 2 e⁻", "eV": {"ωB97M-V": 11.44, "PBE0-D3(BJ)": 11.31, "r²SCAN-D4": 11.34, "B2GP-PLYP-D3(BJ)": 11.38, "CCSD(T)": 11.44}, "agreement": "They agree on its sign, and span 0.13 eV (1% of ωB97M-V's).", "of_which_eV": {"zero-point": -0.16, "spin–orbit": -0.01}, "dissociation_energy_of_HfHF3⁺_into_these_in_ωB97M-V_eV": 0.29}, {"dissociative ionisation": "e⁻ + HfHF3 → HfF3 + H⁺ + 2 e⁻", "eV": {"ωB97M-V": 16.9, "PBE0-D3(BJ)": 16.9, "r²SCAN-D4": 16.9, "B2GP-PLYP-D3(BJ)": 16.9, "CCSD(T)": 17.01}, "agreement": "They agree on its sign, and span 0.11 eV (1% of ωB97M-V's).", "of_which_eV": {"zero-point": -0.19, "spin–orbit": 0.03}, "dissociation_energy_of_HfHF3⁺_into_these_in_ωB97M-V_eV": 5.75}, {"dissociative attachment": "e⁻ + HfHF3 → HfF3⁻ + H", "eV": {"ωB97M-V": 2.21, "PBE0-D3(BJ)": 2.14, "r²SCAN-D4": 2.27, "B2GP-PLYP-D3(BJ)": 2.09, "CCSD(T)": 2.08}, "agreement": "They agree on its sign, and span 0.19 eV (9% of ωB97M-V's).", "of_which_eV": {"zero-point": -0.21, "spin–orbit": 0.04}, "dissociation_energy_of_HfHF3⁻_into_these_in_ωB97M-V_eV": 2.41}, {"dissociative attachment": "e⁻ + HfHF3 → HfF3 + H⁻", "eV": {"ωB97M-V": 2.69, "PBE0-D3(BJ)": 2.68, "r²SCAN-D4": 2.61, "B2GP-PLYP-D3(BJ)": 2.81, "CCSD(T)": 2.68}, "agreement": "They agree on its sign, and span 0.20 eV (7% of ωB97M-V's).", "of_which_eV": {"zero-point": -0.19, "spin–orbit": 0.03}, "dissociation_energy_of_HfHF3⁻_into_these_in_ωB97M-V_eV": 2.89}, {"ion pair": "e⁻ + HfHF3 → HfF3⁺ + H⁻ + e⁻", "eV": {"ωB97M-V": 10.68, "PBE0-D3(BJ)": 10.73, "r²SCAN-D4": 10.66, "B2GP-PLYP-D3(BJ)": 10.87, "CCSD(T)": 10.71}, "agreement": "They agree on its sign, and span 0.21 eV (2% of ωB97M-V's).", "of_which_eV": {"zero-point": -0.16, "spin–orbit": -0.01}}]}, {"parts": [{"species": "HfHF2", "name": "difluorohydridohafnium", "spins": {"HfHF2": "doublet", "HfHF2⁺": "singlet", "HfHF2⁻": "singlet"}, "in_ωB97M-V_eV": {"adiabatic ionisation energy": 7.66, "adiabatic electron affinity": 0.86}}, {"species": "F", "name": "fluorine atom", "spins": {"F": "doublet", "F⁺": "triplet", "F⁻": "singlet"}, "in_ωB97M-V_eV": {"adiabatic ionisation energy": 17.43, "adiabatic electron affinity": 3.34}}], "thresholds": [{"bond dissociation energy at 0 K": "HfHF3 → HfHF2 + F", "eV": {"ωB97M-V": 7.13, "PBE0-D3(BJ)": 6.97, "r²SCAN-D4": 7.11, "B2GP-PLYP-D3(BJ)": 7.12, "CCSD(T)": 7.15}, "agreement": "They agree on its sign, and span 0.18 eV (3% of ωB97M-V's).", "of_which_eV": {"zero-point": -0.1, "spin–orbit": 0.03}}, {"dissociative ionisation": "e⁻ + HfHF3 → HfHF2⁺ + F + 2 e⁻", "eV": {"ωB97M-V": 14.79, "PBE0-D3(BJ)": 14.67, "r²SCAN-D4": 14.83, "B2GP-PLYP-D3(BJ)": 14.82, "CCSD(T)": 14.84}, "agreement": "They agree on its sign, and span 0.17 eV (1% of ωB97M-V's).", "of_which_eV": {"zero-point": -0.05, "spin–orbit": 0.01}, "dissociation_energy_of_HfHF3⁺_into_these_in_ωB97M-V_eV": 3.63}, {"dissociative ionisation": "e⁻ + HfHF3 → HfHF2 + F⁺ + 2 e⁻", "eV": {"ωB97M-V": 24.56, "PBE0-D3(BJ)": 24.4, "r²SCAN-D4": 24.63, "B2GP-PLYP-D3(BJ)": 24.49, "CCSD(T)": 24.48}, "agreement": "They agree on its sign, and span 0.23 eV (1% of ωB97M-V's).", "of_which_eV": {"zero-point": -0.1, "spin–orbit": 0.04}, "dissociation_energy_of_HfHF3⁺_into_these_in_ωB97M-V_eV": 13.41}, {"dissociative attachment": "e⁻ + HfHF3 → HfHF2⁻ + F", "eV": {"ωB97M-V": 6.27, "PBE0-D3(BJ)": 6.17, "r²SCAN-D4": 6.38, "B2GP-PLYP-D3(BJ)": 6.25, "CCSD(T)": 6.15}, "agreement": "They agree on its sign, and span 0.23 eV (4% of ωB97M-V's).", "of_which_eV": {"zero-point": -0.14, "spin–orbit": 0.03}, "dissociation_energy_of_HfHF3⁻_into_these_in_ωB97M-V_eV": 6.48}, {"dissociative attachment": "e⁻ + HfHF3 → HfHF2 + F⁻", "eV": {"ωB97M-V": 3.8, "PBE0-D3(BJ)": 3.75, "r²SCAN-D4": 3.82, "B2GP-PLYP-D3(BJ)": 3.77, "CCSD(T)": 3.81}, "agreement": "They agree on its sign, and span 0.07 eV (2% of ωB97M-V's).", "of_which_eV": {"zero-point": -0.1, "spin–orbit": 0.04}, "dissociation_energy_of_HfHF3⁻_into_these_in_ωB97M-V_eV": 4.0}, {"ion pair": "e⁻ + HfHF3 → HfHF2⁺ + F⁻ + e⁻", "eV": {"ωB97M-V": 11.45, "PBE0-D3(BJ)": 11.45, "r²SCAN-D4": 11.54, "B2GP-PLYP-D3(BJ)": 11.47, "CCSD(T)": 11.49}, "agreement": "They agree on its sign, and span 0.09 eV (1% of ωB97M-V's).", "of_which_eV": {"zero-point": -0.05, "spin–orbit": 0.01}}]}], "notes": ["In ωB97M-V the lowest dissociative ionisation here is e⁻ + HfHF3 → HfF3⁺ + H + 2 e⁻, at 11.44 eV. It's the lowest in the other methods too.", "In ωB97M-V the lowest dissociative attachment here is e⁻ + HfHF3 → HfF3⁻ + H, at 2.21 eV. It's the lowest in the other methods too."]}, "structures": [{"species": "HfHF3", "spin": "singlet", "starts_relaxed": {"by the learned potential": 16, "by DFT": 5}, "in_ωB97X-D3(BJ)": {"parts": [{"part": "Hf", "count": 1, "Hirshfeld_charge_e": 0.96}, {"part": "H", "count": 1, "distances_Å": {"Hf–H": 1.843}, "Hirshfeld_charge_e": -0.17}, {"part": "F", "count": 3, "distances_Å": {"Hf–F": 1.9}, "Hirshfeld_charge_e": -0.26}], "angles_degrees": {"F–Hf–F": [112], "F–Hf–H": [107]}, "zero_point_energy_eV": 0.33, "harmonic_wavenumbers_cm⁻¹": "152 161 163 524 527 664 665 669 1790", "atoms_Å": "Hf 0.000 0.000 0.000; H 0.377 -1.717 -0.555; F -1.882 0.110 0.234; F 0.609 1.173 -1.365; F 0.930 0.277 1.634"}}, {"species": "HfHF3⁺", "spin": "doublet", "⟨S²⟩_in_ωB97M-V": 0.75, "starts_relaxed": {"by the learned potential": 22, "by DFT": 9}, "in_ωB97X-D3(BJ)": {"parts": [{"part": "Hf", "count": 1, "Hirshfeld_charge_e": 1.34, "Hirshfeld_spin": 0.24}, {"part": "H", "count": 1, "distances_Å": {"Hf–H": 2.48}, "Hirshfeld_charge_e": 0.22, "Hirshfeld_spin": 0.76}, {"part": "F", "count": 3, "distances_Å": {"Hf–F": 1.853}, "Hirshfeld_charge_e": -0.19, "Hirshfeld_spin": 0.0}], "angles_degrees": {"F–Hf–F": [112], "F–Hf–H": [105, 107, 109]}, "zero_point_energy_eV": 0.218, "harmonic_wavenumbers_cm⁻¹": "75 110 116 172 176 675 722 722 743", "atoms_Å": "Hf 0.000 0.000 0.000; H 0.451 -2.334 -0.705; F -1.834 0.088 0.246; F 0.567 1.161 -1.328; F 0.913 0.280 1.588"}}, {"species": "HfHF3⁻", "spin": "doublet", "⟨S²⟩_in_ωB97M-V": 0.75, "starts_relaxed": {"by the learned potential": 22, "by DFT": 9}, "in_ωB97X-D3(BJ)": {"parts": [{"part": "Hf", "count": 1, "Hirshfeld_charge_e": 0.33, "Hirshfeld_spin": 0.91}, {"part": "H", "count": 1, "distances_Å": {"Hf–H": 1.922}, "Hirshfeld_charge_e": -0.25, "Hirshfeld_spin": 0.03}, {"part": "F", "count": 2, "distances_Å": {"Hf–F": 1.982}, "Hirshfeld_charge_e": -0.36, "Hirshfeld_spin": 0.02}, {"part": "F", "count": 1, "distances_Å": {"Hf–F": 1.966}, "Hirshfeld_charge_e": -0.35, "Hirshfeld_spin": 0.02}], "angles_degrees": {"F–Hf–F": [97, 160], "F–Hf–H": [90, 91, 130]}, "zero_point_energy_eV": 0.277, "harmonic_wavenumbers_cm⁻¹": "89 123 180 348 522 535 556 620 1502", "atoms_Å": "Hf 0.000 0.000 0.000; H 0.177 -1.904 -0.198; F -1.898 -0.101 -0.561; F 0.543 1.443 -1.220; F 1.599 0.047 1.171"}}], "run_times": ["search over shapes, conformers and spins, with the learned potential OrbMol-v2, 2 runs (4 to 5 atoms): 11 to 14 s each on 4 vCPUs (AMD EPYC).", "ωB97X-D3(BJ) relaxations of a neutral species, with its vibrations, and its single points in four functionals and with spin–orbit coupling, and its ions at that structure, its Hartree–Fock orbitals and its dipole in small fields, in PySCF, 5 runs (1 to 5 atoms): 6 to 460 s each on 4 vCPUs (AMD EPYC).", "CCSD(T) in a quadruple-zeta basis, in PySCF, 11 runs (4 to 5 atoms): 70 to 442 s each on 16 vCPUs (AMD EPYC, Intel Xeon).", "search over the ions' shapes, conformers and spins, with the learned potential OrbMol-v2, 3 runs (4 to 5 atoms): 21 to 23 s each on 4 vCPUs (AMD EPYC).", "ωB97X-D3(BJ) relaxations of a cation, with its vibrations, and its single points in four functionals and with spin–orbit coupling, in PySCF, 5 runs (1 to 5 atoms): 4 to 451 s each on 4 vCPUs (AMD EPYC).", "ωB97X-D3(BJ) relaxations of an anion, with its vibrations, and its single points in four functionals and with spin–orbit coupling, in PySCF, 5 runs (1 to 5 atoms): 4 to 433 s each on 4 vCPUs (AMD EPYC, Intel Xeon).", "CCSD(T) in a quadruple-zeta basis, in PySCF, 6 runs (1 atoms): 4 to 8 s each on 4 vCPUs (AMD EPYC).", "CCSD(T) in a quadruple-zeta basis, in PySCF, 6 runs (4 atoms): 60 to 130 s each on 8 vCPUs (AMD EPYC, Intel Xeon)."]}